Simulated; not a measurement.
{"formula": "Y3Cu2Si4", "space_group": "C2/m", "property": "electric field gradients and quadrupole couplings", "method": {"name": "r²SCAN", "program": "dft", "known_error": "In our tests on 74 crystals, 83 quadrupole couplings of various elements lay typically 10% from the measured ones, and within 25% four times in five, though small ones can be far off."}, "notes": ["The gradients are for atoms at rest. Vzz is the tensor's principal value of largest size. A coupling is the size of eQVzz/h, for the isotope's tabulated quadrupole moment Q (Stone, IAEA, INDC(NDS)-0833, 2021). A site's number counts its element's sites in the structure's order."], "caution": "Some of these results are doubtful; see the notes after them.", "values": {"sites": {"Y1": {"Vzz_1e21_V_per_m2": 2.36, "asymmetry": 0.37}, "Y2": {"Vzz_1e21_V_per_m2": -1.43, "asymmetry": 0.07}, "Cu": {"Vzz_1e21_V_per_m2": 3.34, "asymmetry": 0.37, "Vzz_axis": "at 89° to its shortest bond (to Si)", "isotope": "63Cu", "quadrupole_coupling_size_MHz": 17.7, "highest_NQR_line_MHz": 9.08}, "Si1": {"Vzz_1e21_V_per_m2": -2.04, "asymmetry": 0.87}, "Si2": {"Vzz_1e21_V_per_m2": 3.01, "asymmetry": 0.16}}}, "structure": {"cell": {"a": 10.625, "b": 4.025, "c": 7.998, "beta": 100.43}, "sites": [["Y", "2a", 0, 0, 0], ["Y", "4i", 0.3375, 0, 0.3326], ["Cu", "4i", 0.389, 0, 0.7188], ["Si", "4i", 0.059, 0, 0.3871], ["Si", "4i", 0.2828, 0, 0.9403]], "relaxed_in": "r²SCAN", "starting_structure": "a calculated one from the Alexandria database"}, "ground_state": {"method": "r²SCAN", "program": "dft", "energy_above_hull_meV_per_atom": 0, "magnetic_order": "none"}, "notes_on_the_results": {"notes": ["By Löwdin's projections, Cu's d orbitals hold 9.68 electrons, and dxy + dx²−y² − (dxz + dyz)/2 − dz² is −0.07, with z along the axis of Vzz. These counts move charge from anions to cations, so they compare only between sites with like neighbours, and to about 0.03 electron. A positive imbalance makes Vzz more positive, but uneven p orbitals, which aren't counted, often outweigh it.", "At Y1, Y2, Si1 and Si2, a coarser mesh of k-points may change the gradient by up to a quarter, or by 0.04 × 10²¹ V/m² where it is small.", "Where the asymmetry is near 1, Vzz's sign and axis say little."]}, "run_times": {"this_property": ["r²SCAN single point with electric field gradients, 2 runs (9 atoms): 17 s (1,296 k-points) and 28 s (2,400 k-points) on 16 vCPUs (AMD EPYC).", "r²SCAN single point (9 atoms, 576 k-points): 16 s on 16 vCPUs (AMD EPYC).", "Together these used 16 vCPU-minutes."]}}